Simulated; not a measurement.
{"material": "amorphous Si₀.₉Hf₀.₁O₂ on 4H-SiC", "family": "amorphous insulators on GaN and silicon carbide", "design": {"channel": "4H-SiC", "host": "Si", "guest": "Hf", "share": 0.1, "nitrogen": 0}, "what": "one periodic stack of amorphous Si₀.₉Hf₀.₁O₂ and 4H-SiC(0001), with two interfaces", "formula": "Hf4C120H24O84Si152", "method": "Quenched from the melt with the learned potential PET-MAD, and partly relaxed in r²SCAN with the channel's inner planes held. The barriers use this stack's line-up, HSE06 edges for the channel, and dielectric-dependent PBE0 edges for the vibrating glass. The channel is two mirrored halves, whose backs are capped with hydrogen and face each other across a gap.", "check_against_measurements": {"summary": "Barriers for holes were compared with 18 photoemission values from three groups, mostly of simple oxides on GaN. A change of insulator within one group's values was 0.63 eV off, against 1.03 eV for predicting no change, but among the metal oxides alone it was hardly better than predicting no change. Barriers for electrons failed the same check (1.6 eV off, no better than no change), and oxynitrides, the interface's own dipole and the other properties are unchecked.", "properties": {"barrier for holes": {"bar": "missed, with an error in a change of 0.63 eV, where 0.5 was allowed and predicting no change gives 1.03", "least_change_taken_as_resolved": "0.65 eV"}}, "failed": {"barrier for electrons": "an error in a change of 1.63 eV, against a bar of 0.50 and 1.60 for predicting no change"}}, "known_limit": "Against 12 measured cases on GaN and SiC, ten of this method's conduction edges were within about 0.8 eV, as often high as low. MgO's was about 3 eV too low, and that of an oxide of Al and Ti 1.5 eV too high. So a change in the barrier for electrons between insulators was no better than predicting none.", "caveats": ["By our own rule, a cell is partly crystallised if its cations' strongest Bragg peak is over half a perfect crystal's. Glassy ones have 0.15 to 0.4 of it, and some lie between.", "The hybrid's gaps of these glasses can miss those of real films by about 2 eV either way. Silica's is 9.9 eV against a measured 8.9 (Afanas'ev and Stesmans, 2000), and MgO's barriers on GaN are 2.3 eV for holes and 0.1 for electrons, against a measured 1.2 and 2.8 (Supardan and colleagues, 2019)."], "against_photoemission": "This very pair wasn't compared. In the check's SiO₂ on 4H-SiC, the insulator's conduction edge over the channel's valence edge is 0.13 eV above one group's measured value, and the barrier for holes is 0.88 eV above one group's measured value. This design may miss by another amount.", "quench_ps": 13.8, "partly_crystallised": false, "strongest_bragg_peak_of_the_cations": 0.199, "barriers_ev": {"electrons": 3.06, "holes": 2.935}, "r2scan_gap_at_one_k_point_ev": 2.735, "largest_force_left_ev_angstrom": 0.088, "structure_from_learned_potential": {"lattice_angstrom": [[9.228, 5.328, 0.0], [-9.228, 5.328, 0.0], [0.0, 0.0, 46.296]], "sites_fractional": [["Si", 0.0132, 0.5018, 0.5941], ["Si", 0.1709, 0.8321, 0.5923], ["Si", 0.9996, 0.0052, 0.5938], ["Si", 0.1725, 0.3367, 0.5904], ["Si", 0.3386, 0.6689, 0.5894], ["Si", 0.3379, 0.1689, 0.5941], ["Si", 0.5022, 0.5028, 0.5897], ["Si", 0.6678, 0.8342, 0.5896], ["Si", 0.5013, 0.999, 0.5899], ["Si", 0.6696, 0.3385, 0.5926], ["Si", 0.8303, 0.6695, 0.5939], ["Si", 0.8339, 0.1702, 0.5904], ["C", 0.1698, 0.6678, 0.5778], ["C", 0.3341, 0.0014, 0.5789], ["C", 0.1701, 0.1673, 0.5797], ["C", 0.3365, 0.5017, 0.5764], ["C", 0.5026, 0.8349, 0.5767], ["C", 0.5016, 0.334, 0.5787], ["C", 0.6697, 0.6681, 0.5765], ["C", 0.8348, 0.0028, 0.5781], ["C", 0.6664, 0.17, 0.5781], ["C", 0.8416, 0.5048, 0.5813], ["C", 0.0015, 0.8357, 0.5812], ["C", 0.0034, 0.3349, 0.5781], ["Si", 0.1664, 0.6664, 0.5373], ["Si", 0.333, 0.0004, 0.5377], ["Si", 0.1673, 0.1664, 0.5381], ["Si", 0.3338, 0.5002, 0.5365], ["Si", 0.5002, 0.8333, 0.5365], ["Si", 0.4999, 0.3328, 0.5377], ["Si", 0.6674, 0.6667, 0.5368], ["Si", 0.834, 0.0006, 0.5374], ["Si", 0.6664, 0.1676, 0.5373], ["Si", 0.8354, 0.5013, 0.5387], ["Si", 0.9998, 0.8336, 0.5386], ["Si", 0.0006, 0.3341, 0.5374], ["C", 0.1667, 0.5, 0.5241], ["C", 0.3333, 0.8333, 0.5241], ["C", 0.1667, 1.0, 0.5241], ["C", 0.3333, 0.3333, 0.5241], ["C", 0.5, 0.6667, 0.5241], ["C", 0.5, 0.1667, 0.5241], ["C", 0.6667, 0.5, 0.5241], ["C", 0.8333, 0.8333, 0.5241], ["C", 0.6667, 1.0, 0.5241], ["C", 0.8333, 0.3333, 0.5241], ["C", 0.0, 0.6667, 0.5241], ["C", 0.0, 0.1667, 0.5241], ["Si", 0.1667, 0.5, 0.4832], ["Si", 0.3333, 0.8333, 0.4832], ["Si", 0.1667, 1.0, 0.4832], ["Si", 0.3333, 0.3333, 0.4832], ["Si", 0.5, 0.6667, 0.4832], ["Si", 0.5, 0.1667, 0.4832], ["Si", 0.6667, 0.5, 0.4832], ["Si", 0.8333, 0.8333, 0.4832], ["Si", 0.6667, 1.0, 0.4832], ["Si", 0.8333, 0.3333, 0.4832], ["Si", 0.0, 0.6667, 0.4832], ["Si", 0.0, 0.1667, 0.4832], ["C", 0.1667, 0.6667, 0.4695], ["C", 0.3333, 0.0, 0.4695], ["C", 0.1667, 0.1667, 0.4695], ["C", 0.3333, 0.5, 0.4695], ["C", 0.5, 0.8333, 0.4695], ["C", 0.5, 0.3333, 0.4695], ["C", 0.6667, 0.6667, 0.4695], ["C", 0.8333, 0.0, 0.4695], ["C", 0.6667, 0.1667, 0.4695], ["C", 0.8333, 0.5, 0.4695], ["C", 0.0, 0.8333, 0.4695], ["C", 0.0, 0.3333, 0.4695], ["Si", 0.1667, 0.6667, 0.4288], ["Si", 0.3333, 0.0, 0.4288], ["Si", 0.1667, 0.1667, 0.4288], ["Si", 0.3333, 0.5, 0.4288], ["Si", 0.5, 0.8333, 0.4288], ["Si", 0.5, 0.3333, 0.4288], ["Si", 0.6667, 0.6667, 0.4288], ["Si", 0.8333, 0.0, 0.4288], ["Si", 0.6667, 0.1667, 0.4288], ["Si", 0.8333, 0.5, 0.4288], ["Si", 0.0, 0.8333, 0.4288], ["Si", 0.0, 0.3333, 0.4288], ["C", 1.0, 0.5, 0.4153], ["C", 0.1667, 0.8333, 0.4153], ["C", 0.0, 0.0, 0.4153], ["C", 0.1667, 0.3333, 0.4153], ["C", 0.3333, 0.6667, 0.4153], ["C", 0.3333, 0.1667, 0.4153], ["C", 0.5, 0.5, 0.4153], ["C", 0.6667, 0.8333, 0.4153], ["C", 0.5, 1.0, 0.4153], ["C", 0.6667, 0.3333, 0.4153], ["C", 0.8333, 0.6667, 0.4153], ["C", 0.8333, 0.1667, 0.4153], ["Si", 1.0, 0.5, 0.3744], ["Si", 0.1667, 0.8333, 0.3744], ["Si", 0.0, 0.0, 0.3744], ["Si", 0.1667, 0.3333, 0.3744], ["Si", 0.3333, 0.6667, 0.3744], ["Si", 0.3333, 0.1667, 0.3744], ["Si", 0.5, 0.5, 0.3744], ["Si", 0.6667, 0.8333, 0.3744], ["Si", 0.5, 1.0, 0.3744], ["Si", 0.6667, 0.3333, 0.3744], ["Si", 0.8333, 0.6667, 0.3744], ["Si", 0.8333, 0.1667, 0.3744], ["C", 0.1667, 0.6667, 0.3608], ["C", 0.3333, 0.0, 0.3608], ["C", 0.1667, 0.1667, 0.3608], ["C", 0.3333, 0.5, 0.3608], ["C", 0.5, 0.8333, 0.3608], ["C", 0.5, 0.3333, 0.3608], ["C", 0.6667, 0.6667, 0.3608], ["C", 0.8333, 0.0, 0.3608], ["C", 0.6667, 0.1667, 0.3608], ["C", 0.8333, 0.5, 0.3608], ["C", 0.0, 0.8333, 0.3608], ["C", 0.0, 0.3333, 0.3608], ["H", 0.1667, 0.6667, 0.3377], ["H", 0.3333, 0.0, 0.3377], ["H", 0.1667, 0.1667, 0.3377], ["H", 0.3333, 0.5, 0.3377], ["H", 0.5, 0.8333, 0.3377], ["H", 0.5, 0.3333, 0.3377], ["H", 0.6667, 0.6667, 0.3377], ["H", 0.8333, 0.0, 0.3377], ["H", 0.6667, 0.1667, 0.3377], ["H", 0.8333, 0.5, 0.3377], ["H", 0.0, 0.8333, 0.3377], ["H", 0.0, 0.3333, 0.3377], ["Si", 0.9993, 0.5008, 0.0004], ["Si", 0.1676, 0.8426, 0.002], ["Si", 0.9998, 0.0022, 0.0017], ["Si", 0.1622, 0.3331, 0.0015], ["Si", 0.3257, 0.6708, 0.9993], ["Si", 0.3306, 0.1713, 0.9999], ["Si", 0.4974, 0.5021, 0.9973], ["Si", 0.6624, 0.8346, 0.9999], ["Si", 0.4982, 0.0028, 0.0009], ["Si", 0.6626, 0.3363, 0.9971], ["Si", 0.8325, 0.6689, 0.001], ["Si", 0.8271, 0.1649, 0.9991], ["C", 0.1625, 0.6703, 0.0142], ["C", 0.3355, 0.0075, 0.0141], ["C", 0.1652, 0.1681, 0.015], ["C", 0.3312, 0.5035, 0.0119], ["C", 0.4956, 0.8335, 0.0137], ["C", 0.4982, 0.3369, 0.0123], ["C", 0.663, 0.6675, 0.0124], ["C", 0.8312, 0.0008, 0.0133], ["C", 0.6653, 0.1714, 0.013], ["C", 0.8304, 0.4995, 0.0125], ["C", 0.9973, 0.8358, 0.0149], ["C", 0.9946, 0.3315, 0.0134], ["Si", 0.1661, 0.6672, 0.0546], ["Si", 0.3343, 0.0019, 0.0547], ["Si", 0.1667, 0.1668, 0.0551], ["Si", 0.3336, 0.501, 0.0537], ["Si", 0.4989, 0.8329, 0.0544], ["Si", 0.4999, 0.334, 0.0537], ["Si", 0.6655, 0.6666, 0.0539], ["Si", 0.8329, 0.0002, 0.0544], ["Si", 0.6667, 0.1683, 0.054], ["Si", 0.8325, 0.4993, 0.0539], ["Si", 0.9993, 0.8336, 0.0551], ["Si", 0.9984, 0.3324, 0.0544], ["C", 0.1667, 0.5, 0.0679], ["C", 0.3333, 0.8333, 0.0679], ["C", 0.1667, 1.0, 0.0679], ["C", 0.3333, 0.3333, 0.0679], ["C", 0.5, 0.6667, 0.0679], ["C", 0.5, 0.1667, 0.0679], ["C", 0.6667, 0.5, 0.0679], ["C", 0.8333, 0.8333, 0.0679], ["C", 0.6667, 1.0, 0.0679], ["C", 0.8333, 0.3333, 0.0679], ["C", 0.0, 0.6667, 0.0679], ["C", 0.0, 0.1667, 0.0679], ["Si", 0.1667, 0.5, 0.1088], ["Si", 0.3333, 0.8333, 0.1088], ["Si", 0.1667, 1.0, 0.1088], ["Si", 0.3333, 0.3333, 0.1088], ["Si", 0.5, 0.6667, 0.1088], ["Si", 0.5, 0.1667, 0.1088], ["Si", 0.6667, 0.5, 0.1088], ["Si", 0.8333, 0.8333, 0.1088], ["Si", 0.6667, 1.0, 0.1088], ["Si", 0.8333, 0.3333, 0.1088], ["Si", 0.0, 0.6667, 0.1088], ["Si", 0.0, 0.1667, 0.1088], ["C", 0.1667, 0.6667, 0.1224], ["C", 0.3333, 0.0, 0.1224], ["C", 0.1667, 0.1667, 0.1224], ["C", 0.3333, 0.5, 0.1224], ["C", 0.5, 0.8333, 0.1224], ["C", 0.5, 0.3333, 0.1224], ["C", 0.6667, 0.6667, 0.1224], ["C", 0.8333, 0.0, 0.1224], ["C", 0.6667, 0.1667, 0.1224], ["C", 0.8333, 0.5, 0.1224], ["C", 0.0, 0.8333, 0.1224], ["C", 0.0, 0.3333, 0.1224], ["Si", 0.1667, 0.6667, 0.1632], ["Si", 0.3333, 0.0, 0.1632], ["Si", 0.1667, 0.1667, 0.1632], ["Si", 0.3333, 0.5, 0.1632], ["Si", 0.5, 0.8333, 0.1632], ["Si", 0.5, 0.3333, 0.1632], ["Si", 0.6667, 0.6667, 0.1632], ["Si", 0.8333, 0.0, 0.1632], ["Si", 0.6667, 0.1667, 0.1632], ["Si", 0.8333, 0.5, 0.1632], ["Si", 0.0, 0.8333, 0.1632], ["Si", 0.0, 0.3333, 0.1632], ["C", 1.0, 0.5, 0.1766], ["C", 0.1667, 0.8333, 0.1766], ["C", 0.0, 0.0, 0.1766], ["C", 0.1667, 0.3333, 0.1766], ["C", 0.3333, 0.6667, 0.1766], ["C", 0.3333, 0.1667, 0.1766], ["C", 0.5, 0.5, 0.1766], ["C", 0.6667, 0.8333, 0.1766], ["C", 0.5, 1.0, 0.1766], ["C", 0.6667, 0.3333, 0.1766], ["C", 0.8333, 0.6667, 0.1766], ["C", 0.8333, 0.1667, 0.1766], ["Si", 1.0, 0.5, 0.2175], ["Si", 0.1667, 0.8333, 0.2175], ["Si", 0.0, 0.0, 0.2175], ["Si", 0.1667, 0.3333, 0.2175], ["Si", 0.3333, 0.6667, 0.2175], ["Si", 0.3333, 0.1667, 0.2175], ["Si", 0.5, 0.5, 0.2175], ["Si", 0.6667, 0.8333, 0.2175], ["Si", 0.5, 1.0, 0.2175], ["Si", 0.6667, 0.3333, 0.2175], ["Si", 0.8333, 0.6667, 0.2175], ["Si", 0.8333, 0.1667, 0.2175], ["C", 0.1667, 0.6667, 0.2312], ["C", 0.3333, 0.0, 0.2312], ["C", 0.1667, 0.1667, 0.2312], ["C", 0.3333, 0.5, 0.2312], ["C", 0.5, 0.8333, 0.2312], ["C", 0.5, 0.3333, 0.2312], ["C", 0.6667, 0.6667, 0.2312], ["C", 0.8333, 0.0, 0.2312], ["C", 0.6667, 0.1667, 0.2312], ["C", 0.8333, 0.5, 0.2312], ["C", 0.0, 0.8333, 0.2312], ["C", 0.0, 0.3333, 0.2312], ["H", 0.1667, 0.6667, 0.2543], ["H", 0.3333, 0.0, 0.2543], ["H", 0.1667, 0.1667, 0.2543], ["H", 0.3333, 0.5, 0.2543], ["H", 0.5, 0.8333, 0.2543], ["H", 0.5, 0.3333, 0.2543], ["H", 0.6667, 0.6667, 0.2543], ["H", 0.8333, 0.0, 0.2543], ["H", 0.6667, 0.1667, 0.2543], ["H", 0.8333, 0.5, 0.2543], ["H", 0.0, 0.8333, 0.2543], ["H", 0.0, 0.3333, 0.2543], ["Si", 0.1879, 0.4134, 0.7849], ["Si", 0.1683, 0.1338, 0.7749], ["O", 0.6058, 0.6819, 0.8152], ["O", 0.9909, 0.5167, 0.7237], ["O", 0.5136, 0.5216, 0.6248], ["O", 0.0238, 0.0157, 0.9652], ["O", 0.5025, 0.5002, 0.9618], ["O", 0.6799, 0.0254, 0.6685], ["O", 0.1504, 0.3093, 0.9664], ["O", 0.8763, 0.8136, 0.7651], ["O", 0.6524, 0.3442, 0.9616], ["Si", 0.5308, 0.8992, 0.8887], ["O", 0.8918, 0.763, 0.8187], ["Si", 0.3726, 0.9869, 0.8466], ["O", 0.9344, 0.9342, 0.6829], ["O", 0.6566, 0.8539, 0.9646], ["Si", 0.785, 0.0636, 0.8445], ["O", 0.8241, 0.1797, 0.6249], ["O", 0.5858, 0.6681, 0.6713], ["O", 0.3093, 0.1819, 0.9642], ["O", 0.6436, 0.0165, 0.7748], ["O", 0.6528, 0.9497, 0.8645], ["Si", 0.9499, 0.3897, 0.7477], ["O", 0.1831, 0.818, 0.6274], ["O", 0.9249, 0.8673, 0.9096], ["Si", 0.0223, 0.5635, 0.7988], ["O", 0.4686, 0.334, 0.8944], ["Hf", 0.5814, 0.4292, 0.9309], ["O", 0.7705, 0.9683, 0.7296], ["O", 0.4212, 0.9521, 0.8777], ["O", 0.9027, 0.4356, 0.7779], ["Si", 0.5168, 0.3047, 0.7707], ["Si", 0.4073, 0.8434, 0.7131], ["O", 0.0576, 0.5027, 0.6291], ["O", 0.9957, 0.7719, 0.7193], ["Si", 0.7615, 0.786, 0.83], ["O", 0.5771, 0.2107, 0.786], ["O", 0.1879, 0.5178, 0.9186], ["Si", 0.405, 0.2839, 0.8612], ["O", 0.9632, 0.7035, 0.8759], ["O", 0.3868, 0.8692, 0.6748], ["O", 0.5118, 0.0012, 0.9657], ["O", 0.2826, 0.5262, 0.6724], ["O", 0.143, 0.1809, 0.9187], ["O", 0.3348, 0.657, 0.6246], ["O", 0.6213, 0.9795, 0.9177], ["Si", 0.0763, 0.6854, 0.7143], ["O", 0.1471, 0.519, 0.8028], ["O", 0.3426, 0.2175, 0.7705], ["O", 0.6709, 0.3548, 0.6275], ["O", 0.2251, 0.9759, 0.672], ["Si", 0.9863, 0.8195, 0.7891], ["O", 0.1906, 0.3618, 0.6253], ["Hf", 0.1152, 0.2551, 0.8814], ["O", 0.1741, 0.8738, 0.9681], ["Si", 0.0108, 0.0701, 0.6625], ["Si", 0.2706, 0.5956, 0.8882], ["O", 0.5823, 0.457, 0.7874], ["O", 0.4348, 0.1604, 0.8478], ["O", 0.6427, 0.4299, 0.6825], ["Si", 0.4371, 0.5941, 0.6905], ["O", 0.1189, 0.9862, 0.7929], ["O", 0.4484, 0.7191, 0.7116], ["O", 0.1791, 0.1852, 0.6656], ["Si", 0.6485, 0.9935, 0.9516], ["O", 0.5714, 0.3415, 0.7371], ["O", 0.4941, 0.9757, 0.6246], ["O", 0.1064, 0.3972, 0.7535], ["O", 0.7949, 0.6729, 0.6292], ["O", 0.0955, 0.6944, 0.9271], ["O", 0.1061, 0.6844, 0.6786], ["O", 0.9868, 0.0166, 0.6284], ["O", 0.0168, 0.4961, 0.9654], ["O", 0.0932, 0.0934, 0.7433], ["O", 0.7984, 0.1363, 0.9636], ["O", 0.3508, 0.1708, 0.6295], ["Si", 0.5292, 0.006, 0.658], ["O", 0.1989, 0.8721, 0.8433], ["Si", 0.6984, 0.0562, 0.7417], ["O", 0.7325, 0.1534, 0.8243], ["O", 0.4505, 0.4793, 0.7107], ["Si", 0.499, 0.5118, 0.8087], ["Si", 0.1588, 0.1743, 0.9523], ["O", 0.465, 0.4198, 0.8387], ["Si", 0.5999, 0.0879, 0.8011], ["O", 0.4372, 0.7242, 0.8935], ["Hf", 0.9288, 0.9181, 0.7273], ["Si", 0.5142, 0.371, 0.7074], ["Si", 0.8368, 0.727, 0.8889], ["Si", 0.0841, 0.7081, 0.8551], ["O", 0.7417, 0.744, 0.8642], ["O", 0.6585, 0.817, 0.6246], ["O", 0.8147, 0.9556, 0.8246], ["Si", 0.8222, 0.1808, 0.6597], ["O", 0.8428, 0.6783, 0.966], ["O", 0.738, 0.59, 0.9103], ["O", 0.248, 0.7828, 0.7257], ["O", 0.2509, 0.457, 0.871], ["O", 0.9243, 0.1732, 0.8633], ["O", 0.186, 0.6613, 0.8716], ["Hf", 0.0059, 0.8045, 0.9414], ["Si", 0.2109, 0.5085, 0.6405], ["O", 0.8092, 0.3171, 0.6707], ["O", 0.8136, 0.2325, 0.7378], ["Si", 0.2093, 0.8281, 0.6614], ["O", 0.9617, 0.1873, 0.6717], ["O", 0.5385, 0.9963, 0.7237], ["Si", 0.1516, 0.6001, 0.9441], ["O", 0.2997, 0.674, 0.9642], ["O", 0.4545, 0.9694, 0.8182], ["O", 0.2286, 0.1967, 0.8601], ["O", 0.0582, 0.7159, 0.7833], ["O", 0.3889, 0.2253, 0.6934], ["Si", 0.6441, 0.6709, 0.6393], ["O", 0.9888, 0.5824, 0.8317], ["Si", 0.6673, 0.3243, 0.6616], ["O", 0.1305, 0.2439, 0.7931], ["O", 0.3618, 0.4943, 0.7899], ["O", 0.5331, 0.1556, 0.6651], ["Si", 0.3042, 0.1469, 0.6643]]}, "structure_after_r2scan": {"lattice_angstrom": [[9.228, 5.328, 0.0], [-9.228, 5.328, 0.0], [0.0, 0.0, 46.296]], "sites_fractional": [["Si", 0.0125, 0.4992, 0.5942], ["Si", 0.1699, 0.8296, 0.5924], ["Si", 0.9988, 0.0018, 0.5936], ["Si", 0.1714, 0.334, 0.5907], ["Si", 0.3377, 0.6668, 0.5897], ["Si", 0.3373, 0.1659, 0.5941], ["Si", 0.5014, 0.5006, 0.59], ["Si", 0.6675, 0.8317, 0.5899], ["Si", 0.5006, 0.9965, 0.5902], ["Si", 0.6697, 0.3359, 0.5929], ["Si", 0.8299, 0.6667, 0.5939], ["Si", 0.8338, 0.1671, 0.5907], ["C", 0.1693, 0.6661, 0.5779], ["C", 0.3336, 0.9991, 0.579], ["C", 0.1696, 0.1651, 0.5799], ["C", 0.3358, 0.4996, 0.5766], ["C", 0.5024, 0.8329, 0.577], ["C", 0.5015, 0.3321, 0.5791], ["C", 0.669, 0.666, 0.5766], ["C", 0.8342, 0.0004, 0.5782], ["C", 0.6664, 0.1677, 0.5785], ["C", 0.8409, 0.5024, 0.5814], ["C", 0.0011, 0.8333, 0.5811], ["C", 0.0024, 0.3321, 0.5782], ["Si", 0.1664, 0.6661, 0.5375], ["Si", 0.3329, 1.0, 0.5379], ["Si", 0.1673, 0.1661, 0.5382], ["Si", 0.3338, 0.4999, 0.5367], ["Si", 0.5002, 0.8329, 0.5368], ["Si", 0.4999, 0.3325, 0.5379], ["Si", 0.6673, 0.6665, 0.5369], ["Si", 0.8337, 0.0001, 0.5375], ["Si", 0.6663, 0.1671, 0.5376], ["Si", 0.8354, 0.5009, 0.5388], ["Si", 0.9998, 0.833, 0.5386], ["Si", 0.0004, 0.3335, 0.5376], ["C", 0.1667, 0.5, 0.5241], ["C", 0.3333, 0.8333, 0.5241], ["C", 0.1667, 1.0, 0.5241], ["C", 0.3333, 0.3333, 0.5241], ["C", 0.5, 0.6667, 0.5241], ["C", 0.5, 0.1667, 0.5241], ["C", 0.6667, 0.5, 0.5241], ["C", 0.8333, 0.8333, 0.5241], ["C", 0.6667, 1.0, 0.5241], ["C", 0.8333, 0.3333, 0.5241], ["C", 0.0, 0.6667, 0.5241], ["C", 0.0, 0.1667, 0.5241], ["Si", 0.1667, 0.5, 0.4832], ["Si", 0.3333, 0.8333, 0.4832], ["Si", 0.1667, 1.0, 0.4832], ["Si", 0.3333, 0.3333, 0.4832], ["Si", 0.5, 0.6667, 0.4832], ["Si", 0.5, 0.1667, 0.4832], ["Si", 0.6667, 0.5, 0.4832], ["Si", 0.8333, 0.8333, 0.4832], ["Si", 0.6667, 1.0, 0.4832], ["Si", 0.8333, 0.3333, 0.4832], ["Si", 0.0, 0.6667, 0.4832], ["Si", 0.0, 0.1667, 0.4832], ["C", 0.1667, 0.6667, 0.4695], ["C", 0.3333, 0.0, 0.4695], ["C", 0.1667, 0.1667, 0.4695], ["C", 0.3333, 0.5, 0.4695], ["C", 0.5, 0.8333, 0.4695], ["C", 0.5, 0.3333, 0.4695], ["C", 0.6667, 0.6667, 0.4695], ["C", 0.8333, 0.0, 0.4695], ["C", 0.6667, 0.1667, 0.4695], ["C", 0.8333, 0.5, 0.4695], ["C", 0.0, 0.8333, 0.4695], ["C", 0.0, 0.3333, 0.4695], ["Si", 0.1667, 0.6667, 0.4288], ["Si", 0.3333, 0.0, 0.4288], ["Si", 0.1667, 0.1667, 0.4288], ["Si", 0.3333, 0.5, 0.4288], ["Si", 0.5, 0.8333, 0.4288], ["Si", 0.5, 0.3333, 0.4288], ["Si", 0.6667, 0.6667, 0.4288], ["Si", 0.8333, 0.0, 0.4288], ["Si", 0.6667, 0.1667, 0.4288], ["Si", 0.8333, 0.5, 0.4288], ["Si", 0.0, 0.8333, 0.4288], ["Si", 0.0, 0.3333, 0.4288], ["C", 1.0, 0.5, 0.4153], ["C", 0.1667, 0.8333, 0.4153], ["C", 0.0, 0.0, 0.4153], ["C", 0.1667, 0.3333, 0.4153], ["C", 0.3333, 0.6667, 0.4153], ["C", 0.3333, 0.1667, 0.4153], ["C", 0.5, 0.5, 0.4153], ["C", 0.6667, 0.8333, 0.4153], ["C", 0.5, 1.0, 0.4153], ["C", 0.6667, 0.3333, 0.4153], ["C", 0.8333, 0.6667, 0.4153], ["C", 0.8333, 0.1667, 0.4153], ["Si", 1.0, 0.5, 0.3744], ["Si", 0.1667, 0.8333, 0.3744], ["Si", 0.0, 0.0, 0.3744], ["Si", 0.1667, 0.3333, 0.3744], ["Si", 0.3333, 0.6667, 0.3744], ["Si", 0.3333, 0.1667, 0.3744], ["Si", 0.5, 0.5, 0.3744], ["Si", 0.6667, 0.8333, 0.3744], ["Si", 0.5, 1.0, 0.3744], ["Si", 0.6667, 0.3333, 0.3744], ["Si", 0.8333, 0.6667, 0.3744], ["Si", 0.8333, 0.1667, 0.3744], ["C", 0.1667, 0.6667, 0.3608], ["C", 0.3333, 0.0, 0.3608], ["C", 0.1667, 0.1667, 0.3608], ["C", 0.3333, 0.5, 0.3608], ["C", 0.5, 0.8333, 0.3608], ["C", 0.5, 0.3333, 0.3608], ["C", 0.6667, 0.6667, 0.3608], ["C", 0.8333, 0.0, 0.3608], ["C", 0.6667, 0.1667, 0.3608], ["C", 0.8333, 0.5, 0.3608], ["C", 0.0, 0.8333, 0.3608], ["C", 0.0, 0.3333, 0.3608], ["H", 0.1667, 0.6667, 0.3377], ["H", 0.3333, 0.0, 0.3377], ["H", 0.1667, 0.1667, 0.3377], ["H", 0.3333, 0.5, 0.3377], ["H", 0.5, 0.8333, 0.3377], ["H", 0.5, 0.3333, 0.3377], ["H", 0.6667, 0.6667, 0.3377], ["H", 0.8333, 0.0, 0.3377], ["H", 0.6667, 0.1667, 0.3377], ["H", 0.8333, 0.5, 0.3377], ["H", 0.0, 0.8333, 0.3377], ["H", 0.0, 0.3333, 0.3377], ["Si", 0.9995, 0.4991, 0.0005], ["Si", 0.1676, 0.8398, 0.002], ["Si", 0.9992, 0.9993, 0.0019], ["Si", 0.1616, 0.3306, 0.0014], ["Si", 0.3258, 0.6686, 0.9995], ["Si", 0.3306, 0.1687, 0.0003], ["Si", 0.4979, 0.4994, 0.9972], ["Si", 0.6625, 0.8325, 0.0001], ["Si", 0.4981, 0.0001, 0.0009], ["Si", 0.6628, 0.3333, 0.9977], ["Si", 0.8334, 0.667, 0.0008], ["Si", 0.8268, 0.1626, 0.9991], ["C", 0.1628, 0.6683, 0.0144], ["C", 0.3356, 0.005, 0.0141], ["C", 0.1648, 0.1662, 0.0151], ["C", 0.3312, 0.5012, 0.0117], ["C", 0.4955, 0.8312, 0.0138], ["C", 0.4983, 0.3347, 0.0125], ["C", 0.6636, 0.6657, 0.0123], ["C", 0.8313, 0.9989, 0.0134], ["C", 0.665, 0.1688, 0.0131], ["C", 0.8308, 0.4978, 0.0126], ["C", 0.9975, 0.8336, 0.015], ["C", 0.9946, 0.3298, 0.0133], ["Si", 0.166, 0.6669, 0.0546], ["Si", 0.3344, 0.0015, 0.0546], ["Si", 0.1665, 0.1664, 0.0551], ["Si", 0.3336, 0.5005, 0.0536], ["Si", 0.4987, 0.8324, 0.0543], ["Si", 0.4999, 0.3336, 0.0537], ["Si", 0.6656, 0.6662, 0.0538], ["Si", 0.833, 0.9999, 0.0543], ["Si", 0.6666, 0.1678, 0.054], ["Si", 0.8326, 0.499, 0.0539], ["Si", 0.9993, 0.8332, 0.055], ["Si", 0.9982, 0.332, 0.0543], ["C", 0.1667, 0.5, 0.0679], ["C", 0.3333, 0.8333, 0.0679], ["C", 0.1667, 1.0, 0.0679], ["C", 0.3333, 0.3333, 0.0679], ["C", 0.5, 0.6667, 0.0679], ["C", 0.5, 0.1667, 0.0679], ["C", 0.6667, 0.5, 0.0679], ["C", 0.8333, 0.8333, 0.0679], ["C", 0.6667, 1.0, 0.0679], ["C", 0.8333, 0.3333, 0.0679], ["C", 0.0, 0.6667, 0.0679], ["C", 0.0, 0.1667, 0.0679], ["Si", 0.1667, 0.5, 0.1088], ["Si", 0.3333, 0.8333, 0.1088], ["Si", 0.1667, 1.0, 0.1088], ["Si", 0.3333, 0.3333, 0.1088], ["Si", 0.5, 0.6667, 0.1088], ["Si", 0.5, 0.1667, 0.1088], ["Si", 0.6667, 0.5, 0.1088], ["Si", 0.8333, 0.8333, 0.1088], ["Si", 0.6667, 1.0, 0.1088], ["Si", 0.8333, 0.3333, 0.1088], ["Si", 0.0, 0.6667, 0.1088], ["Si", 0.0, 0.1667, 0.1088], ["C", 0.1667, 0.6667, 0.1224], ["C", 0.3333, 0.0, 0.1224], ["C", 0.1667, 0.1667, 0.1224], ["C", 0.3333, 0.5, 0.1224], ["C", 0.5, 0.8333, 0.1224], ["C", 0.5, 0.3333, 0.1224], ["C", 0.6667, 0.6667, 0.1224], ["C", 0.8333, 0.0, 0.1224], ["C", 0.6667, 0.1667, 0.1224], ["C", 0.8333, 0.5, 0.1224], ["C", 0.0, 0.8333, 0.1224], ["C", 0.0, 0.3333, 0.1224], ["Si", 0.1667, 0.6667, 0.1632], ["Si", 0.3333, 0.0, 0.1632], ["Si", 0.1667, 0.1667, 0.1632], ["Si", 0.3333, 0.5, 0.1632], ["Si", 0.5, 0.8333, 0.1632], ["Si", 0.5, 0.3333, 0.1632], ["Si", 0.6667, 0.6667, 0.1632], ["Si", 0.8333, 0.0, 0.1632], ["Si", 0.6667, 0.1667, 0.1632], ["Si", 0.8333, 0.5, 0.1632], ["Si", 0.0, 0.8333, 0.1632], ["Si", 0.0, 0.3333, 0.1632], ["C", 1.0, 0.5, 0.1766], ["C", 0.1667, 0.8333, 0.1766], ["C", 0.0, 0.0, 0.1766], ["C", 0.1667, 0.3333, 0.1766], ["C", 0.3333, 0.6667, 0.1766], ["C", 0.3333, 0.1667, 0.1766], ["C", 0.5, 0.5, 0.1766], ["C", 0.6667, 0.8333, 0.1766], ["C", 0.5, 1.0, 0.1766], ["C", 0.6667, 0.3333, 0.1766], ["C", 0.8333, 0.6667, 0.1766], ["C", 0.8333, 0.1667, 0.1766], ["Si", 1.0, 0.5, 0.2175], ["Si", 0.1667, 0.8333, 0.2175], ["Si", 0.0, 0.0, 0.2175], ["Si", 0.1667, 0.3333, 0.2175], ["Si", 0.3333, 0.6667, 0.2175], ["Si", 0.3333, 0.1667, 0.2175], ["Si", 0.5, 0.5, 0.2175], ["Si", 0.6667, 0.8333, 0.2175], ["Si", 0.5, 1.0, 0.2175], ["Si", 0.6667, 0.3333, 0.2175], ["Si", 0.8333, 0.6667, 0.2175], ["Si", 0.8333, 0.1667, 0.2175], ["C", 0.1667, 0.6667, 0.2312], ["C", 0.3333, 0.0, 0.2312], ["C", 0.1667, 0.1667, 0.2312], ["C", 0.3333, 0.5, 0.2312], ["C", 0.5, 0.8333, 0.2312], ["C", 0.5, 0.3333, 0.2312], ["C", 0.6667, 0.6667, 0.2312], ["C", 0.8333, 0.0, 0.2312], ["C", 0.6667, 0.1667, 0.2312], ["C", 0.8333, 0.5, 0.2312], ["C", 0.0, 0.8333, 0.2312], ["C", 0.0, 0.3333, 0.2312], ["H", 0.1667, 0.6667, 0.2543], ["H", 0.3333, 0.0, 0.2543], ["H", 0.1667, 0.1667, 0.2543], ["H", 0.3333, 0.5, 0.2543], ["H", 0.5, 0.8333, 0.2543], ["H", 0.5, 0.3333, 0.2543], ["H", 0.6667, 0.6667, 0.2543], ["H", 0.8333, 0.0, 0.2543], ["H", 0.6667, 0.1667, 0.2543], ["H", 0.8333, 0.5, 0.2543], ["H", 0.0, 0.8333, 0.2543], ["H", 0.0, 0.3333, 0.2543], ["Si", 0.1932, 0.3901, 0.7834], ["Si", 0.1707, 0.1086, 0.7748], ["O", 0.6076, 0.6568, 0.8143], ["O", 0.0003, 0.4973, 0.7229], ["O", 0.5129, 0.5186, 0.6251], ["O", 0.0229, 0.0106, 0.9654], ["O", 0.5038, 0.4937, 0.9616], ["O", 0.6775, 0.0142, 0.6685], ["O", 0.1478, 0.3028, 0.9663], ["O", 0.8777, 0.7912, 0.7647], ["O", 0.6524, 0.337, 0.9621], ["Si", 0.5352, 0.8827, 0.889], ["O", 0.8927, 0.7362, 0.8181], ["Si", 0.3746, 0.9657, 0.8458], ["O", 0.9383, 0.9167, 0.6825], ["O", 0.6571, 0.8506, 0.9648], ["Si", 0.7871, 0.0385, 0.8442], ["O", 0.8266, 0.1731, 0.6254], ["O", 0.5887, 0.6609, 0.6718], ["O", 0.3097, 0.1787, 0.9645], ["O", 0.648, 0.9906, 0.7743], ["O", 0.6588, 0.9267, 0.8653], ["Si", 0.9557, 0.3676, 0.7466], ["O", 0.1794, 0.814, 0.6276], ["O", 0.9294, 0.8511, 0.907], ["Si", 0.0295, 0.5425, 0.7976], ["O", 0.4726, 0.3149, 0.8943], ["Hf", 0.5799, 0.4165, 0.9314], ["O", 0.769, 0.9439, 0.7287], ["O", 0.4252, 0.9321, 0.8767], ["O", 0.91, 0.4136, 0.7769], ["Si", 0.5193, 0.2797, 0.7703], ["Si", 0.4069, 0.8321, 0.713], ["O", 0.0575, 0.4989, 0.6292], ["O", 0.9865, 0.7428, 0.7185], ["Si", 0.7625, 0.7594, 0.8295], ["O", 0.5836, 0.1857, 0.784], ["O", 0.1899, 0.5093, 0.92], ["Si", 0.4075, 0.2626, 0.8613], ["O", 0.9607, 0.6734, 0.8749], ["O", 0.3877, 0.8604, 0.6749], ["O", 0.5128, 0.9973, 0.9657], ["O", 0.2846, 0.5182, 0.6723], ["O", 0.1422, 0.167, 0.919], ["O", 0.3339, 0.6539, 0.6251], ["O", 0.6223, 0.9725, 0.9176], ["Si", 0.0768, 0.6661, 0.7136], ["O", 0.1563, 0.5001, 0.8007], ["O", 0.3452, 0.189, 0.7711], ["O", 0.6734, 0.3487, 0.6281], ["O", 0.2296, 0.9684, 0.6728], ["Si", 0.9874, 0.7954, 0.7886], ["O", 0.1897, 0.3577, 0.6256], ["Hf", 0.1169, 0.2341, 0.881], ["O", 0.1745, 0.8693, 0.968], ["Si", 0.0076, 0.0549, 0.6626], ["Si", 0.2743, 0.5785, 0.8895], ["O", 0.5861, 0.4281, 0.7884], ["O", 0.4368, 0.1395, 0.8473], ["O", 0.6462, 0.4222, 0.6829], ["Si", 0.4386, 0.5844, 0.6905], ["O", 0.1186, 0.962, 0.7932], ["O", 0.4461, 0.7067, 0.7119], ["O", 0.175, 0.1725, 0.6654], ["Si", 0.6491, 0.9894, 0.9516], ["O", 0.5692, 0.3246, 0.7368], ["O", 0.4905, 0.9718, 0.625], ["O", 0.1101, 0.3712, 0.7522], ["O", 0.7947, 0.6674, 0.6291], ["O", 0.0987, 0.6902, 0.9267], ["O", 0.1102, 0.673, 0.6779], ["O", 0.9833, 0.0072, 0.6284], ["O", 0.0177, 0.4943, 0.9656], ["O", 0.0953, 0.0668, 0.7431], ["O", 0.7979, 0.1331, 0.9636], ["O", 0.3512, 0.1641, 0.6296], ["Si", 0.5285, 0.9988, 0.6582], ["O", 0.2006, 0.8497, 0.8433], ["Si", 0.7004, 0.0348, 0.7411], ["O", 0.7324, 0.1261, 0.8239], ["O", 0.4543, 0.4717, 0.7112], ["Si", 0.5011, 0.4864, 0.8082], ["Si", 0.1585, 0.1686, 0.9528], ["O", 0.4615, 0.3966, 0.8385], ["Si", 0.6024, 0.0627, 0.8002], ["O", 0.4406, 0.7087, 0.8951], ["Hf", 0.928, 0.8949, 0.7269], ["Si", 0.516, 0.3619, 0.7074], ["Si", 0.8394, 0.7042, 0.8881], ["Si", 0.0867, 0.6844, 0.8546], ["O", 0.7401, 0.7148, 0.8634], ["O", 0.6582, 0.8123, 0.625], ["O", 0.8165, 0.9296, 0.8247], ["Si", 0.8214, 0.1692, 0.6601], ["O", 0.8471, 0.6767, 0.9658], ["O", 0.7405, 0.574, 0.9109], ["O", 0.2471, 0.7717, 0.7254], ["O", 0.2584, 0.4374, 0.8737], ["O", 0.9271, 0.1519, 0.8624], ["O", 0.189, 0.6384, 0.8713], ["Hf", 0.0092, 0.8001, 0.941], ["Si", 0.2106, 0.5046, 0.6407], ["O", 0.8111, 0.3071, 0.6713], ["O", 0.8176, 0.2107, 0.7371], ["Si", 0.2098, 0.8201, 0.6614], ["O", 0.9551, 0.1676, 0.6732], ["O", 0.5405, 0.9828, 0.7238], ["Si", 0.1531, 0.5956, 0.9442], ["O", 0.3003, 0.672, 0.9645], ["O", 0.4549, 0.9476, 0.8172], ["O", 0.2306, 0.1731, 0.861], ["O", 0.0615, 0.6941, 0.7824], ["O", 0.3883, 0.2204, 0.6927], ["Si", 0.6453, 0.6664, 0.6395], ["O", 0.9969, 0.559, 0.8308], ["Si", 0.6705, 0.3165, 0.662], ["O", 0.1342, 0.2211, 0.7924], ["O", 0.367, 0.4684, 0.7882], ["O", 0.5353, 0.1489, 0.666], ["Si", 0.3026, 0.1383, 0.6641]]}, "definitions": "The barrier for holes is the channel's valence edge less the insulator's, and that for electrons is the insulator's conduction edge less the channel's. By our own rule, the glass's valence edge passes over one filled level for every 20 anions, which in oxides usually puts it 0.2 to 0.7 eV under the highest, and with nitrogen can put it further. Its conduction edge passes over up to as many empty levels that are spread over fewer than ten atoms.", "run_times": ["r²SCAN and HSE06 on the channel's crystal (8 atoms): 8 s on 16 vCPUs (Intel Xeon).", "melt, quench and vibrations of the glass with PET-MAD, 6 runs (114 atoms): 2,569 to 2,647 s each on 4 vCPUs (AMD EPYC).", "r²SCAN relaxation of the glass in the DFT code, 6 runs (114 atoms): 123 to 323 s each on 16 vCPUs (AMD EPYC, Intel Xeon).", "levels of the glass in the DFT code, once with HSE06 and twice with dielectric-dependent PBE0, 6 runs (114 atoms): 223 to 369 s each on 16 vCPUs (AMD EPYC, Intel Xeon).", "melt and quench of the insulator on the channel with PET-MAD, 10 runs (288 atoms): 881 to 2,048 s each on 16 vCPUs (AMD EPYC, Intel Xeon).", "r²SCAN relaxation of the stack in the DFT code, 10 runs (384 atoms): 214 to 573 s each on 16 vCPUs (AMD EPYC, Intel Xeon)."]}